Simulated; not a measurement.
{"formula": "C18H22N4O8", "space_group": "P-1", "property": "band gap", "method": {"name": "HSE06, without phonons or spin–orbit coupling, but for the values that name the coupling", "program": "dft", "known_error": ""}, "notes": ["Coordinates of k are in the reciprocal axes of the conventional cell."], "structure": {"cell": {"a": 6.195, "b": 7.05, "c": 10.908, "alpha": 98.1, "beta": 95.22, "gamma": 103.58}, "sites": [["C", "2i", 0.0082, 0.4175, 0.1752], ["C", "2i", 0.0253, 0.3475, 0.2957], ["C", "2i", 0.0293, 0.9365, 0.1103], ["C", "2i", 0.0845, 0.2425, 0.5321], ["C", "2i", 0.1306, 0.7671, 0.5244], ["C", "2i", 0.1591, 0.7157, 0.6412], ["C", "2i", 0.179, 0.1065, 0.9564], ["C", "2i", 0.2383, 0.3503, 0.352], ["C", "2i", 0.2689, 0.2962, 0.4678], ["H", "2i", 0.0575, 0.8904, 0.1997], ["H", "2i", 0.1931, 0.5721, 0.9787], ["H", "2i", 0.2649, 0.1992, 0.6749], ["H", "2i", 0.2709, 0.8132, 0.4735], ["H", "2i", 0.3264, 0.1887, 0.9236], ["H", "2i", 0.327, 0.7208, 0.6822], ["H", "2i", 0.3315, 0.7078, 0.8733], ["H", "2i", 0.3807, 0.3976, 0.3029], ["H", "2i", 0.4346, 0.3009, 0.5113], ["H", "2i", 0.3755, 0.6901, 0.2324], ["H", "2i", 0.4578, 0.9176, 0.2365], ["O", "2i", 0.107, 0.2022, 0.6483], ["O", "2i", 0.1816, 0.5084, 0.1357], ["O", "2i", 0.4074, 0.081, 0.1291], ["O", "2i", 0.4837, 0.8102, 0.2788], ["N", "2i", 0.1913, 0.6162, 0.8932], ["N", "2i", 0.2103, 0.0427, 0.0668]], "relaxed_in": "r²SCAN+rVV10", "starting_structure": "a measured one from the Crystallography Open Database"}, "values": {"band_gap_eV": 2.77, "gap_type": "indirect, but nearly direct", "valence_top_at": "zone-boundary point k = (0.5, 0, 0)", "conduction_bottom_at": "zone-boundary point k = (0.5, 0, −0.5)", "least_direct_gap_eV": 2.79, "least_direct_gap_at": "zone-boundary point k = (0.5, 0, 0)", "band_gap_with_spin_orbit_eV": 2.77}, "ground_state": {"method": "r²SCAN+rVV10", "program": "dft", "energy_above_hull_meV_per_atom": 232, "band_gap_eV": 2.07, "magnetic_order": "none"}, "notes_on_the_results": {"notes": ["At their nearest, the two edges' k-points lie 0.29 Å⁻¹ apart.", "Spin–orbit coupling doesn't change the gap in r²SCAN on this structure, and so is taken not to change HSE06's.", "The remaining notes are on the crystal's structure and ground state.", "Its volume ends 8% smaller than in the measured structure from which it began. The calculation leaves out thermal and zero-point expansion."]}, "run_times": {"this_property": ["HSE06 single point with band energies (52 atoms, 24 k-points, bands at 5 k-points): 24 s on 32 vCPUs (Intel Xeon).", "r²SCAN single point, 2 runs (52 atoms): 6 s (24 k-points) and 16 s (90 k-points) on 16 vCPUs (AMD EPYC).", "r²SCAN single point with band energies, 2 runs (52 atoms, 24 k-points): 14 s (bands at 47 k-points) and 24 s (bands at 87 k-points) on 16 vCPUs.", "r²SCAN+SOC single point with band energies (52 atoms, 24 k-points, with a search for the band edges over many further k-points): 18 s on 16 vCPUs (AMD EPYC).", "Together these used 34 vCPU-minutes.", "Of these, the runs added for a study of the band edges with spin–orbit coupling (methods run: r²SCAN, r²SCAN+SOC) used 21 vCPU-minutes.", "A calculation may also rest on runs that weren't added for it."]}}